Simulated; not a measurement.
{"material": "W(110) on IrO₂(100) (rutile structure)", "family": "metal films on ceramics with which they would react", "design": {"metal": "W(110)", "substrate": "IrO2(100)"}, "interface": "W(110) on IrO₂(100) (rutile structure)", "metal_structure": "bcc", "model": "A clean film on a clean face, at 0 K. It is strained to a common cell with at least six of its atoms to a layer, and never to a smaller one or a multiple of that, even where the two lattices match, so it usually meets the face at many different sites. The work of adhesion is the work to part them, or twice the metal's surface energy if that is less. The contact angle follows from it by the Young–Dupré equation.", "method": "r²SCAN+rVV10 with PAW at 450 eV, in the DFT code. The learned potential PET-MAD searched for the face's reconstruction and the film's placing, and DFT relaxed the lowest that it found, with the ceramic's lower half held and the film's outer layers rigid. There is no dipole correction. Each material's crystal and surface energy, and an insulator's band edges, were calculated once beforehand, and aren't among this design's timed runs.", "check_against_measurements": {"summary": "This method failed its check. On 45 pairs that would react, changes in the work of adhesion were 1.3 J/m² from those of liquid drops, mostly read at second hand, where 0.45 was allowed and predicting none gives 0.94. Under half of the large changes had the right sign. The drops' works were divided by 0.78, for temperature. A real drop lies on the products of its reaction, while this film lies on the unreacted crystal. The angle was not scored, and the height and any barrier are unchecked.", "properties": {}}, "known_limit": "There is no Hubbard U, and no spin unless the metal is a magnet, so the oxide's metal ions at the cut face may be poorly described.", "work_of_adhesion_J_per_m2": 4.65, "work_to_part_J_per_m2": 4.65, "work_to_part_before_sides_relax_J_per_m2": 5.87, "work_to_part_by_PET_MAD_J_per_m2": 3.77, "contact_angle_degrees": 79, "metal_surface_energy_J_per_m2": 3.91, "ceramic_surface_energy_mean_of_both_faces_J_per_m2": 2.69, "first_layer_above_highest_ceramic_atom_angstrom": 1.49, "first_layer_to_nearest_ceramic_atom": {"W–O": {"least_angstrom": 1.92, "mean_angstrom": 2.25}, "W–Ir": {"least_angstrom": 2.57, "mean_angstrom": 2.79}}, "in_the_top_angstrom_of_a_cell_of_the_bare_face": "1 O and 1 Ir", "area_angstrom2": 42.4, "film_principal_strains": [0.0006, -0.0007], "angle_as_laid_between_film_shortest_in_plane_bond_and_face_shortest_repeat_degrees": 15.8, "k_mesh": [5, 3, 1], "crystals": ["IrO₂ is indexed in P42/mnm, with a = 4.473 Å, c = 3.159 Å, as DFT relaxed it. It started from the Crystallography Open Database's entry 2101854, which PET-MAD relaxed first."], "structure_relaxed_by_PET_MAD": {"cell_angstrom": [[-4.473, 3.159, 0.0], [-4.473, -6.318, 0.0], [0.0, 0.0, 27.801]], "elements": ["O", "O", "O", "Ir", "Ir", "Ir", "O", "O", "O", "O", "O", "O", "Ir", "Ir", "Ir", "O", "O", "O", "O", "O", "O", "Ir", "Ir", "Ir", "O", "O", "O", "O", "O", "O", "Ir", "Ir", "Ir", "O", "O", "O", "W", "W", "W", "W", "W", "W", "W", "W", "W", "W", "W", "W", "W", "W", "W", "W", "W", "W", "W", "W", "W", "W", "W", "W"], "positions_angstrom": [[-7.423, -3.162, 5.5], [-2.95, -0.003, 5.5], [-2.95, -3.162, 5.5], [-6.742, -1.583, 6.424], [-2.269, 1.576, 6.424], [-2.269, -1.583, 6.424], [-5.797, -3.162, 7.242], [-1.324, -0.002, 7.242], [-5.797, -0.002, 7.242], [-3.548, -4.739, 7.863], [-3.548, 1.579, 7.863], [-3.548, -1.58, 7.863], [-4.473, -3.16, 8.658], [-4.473, 3.159, 8.658], [-4.473, -0.0, 8.658], [-5.329, -1.58, 9.526], [-5.329, -4.739, 9.526], [-5.329, 1.58, 9.526], [-7.606, -3.159, 10.104], [-3.134, -0.004, 10.104], [-3.133, -3.161, 10.098], [-6.696, -1.574, 10.936], [-2.212, 1.577, 10.938], [-2.21, -1.577, 10.93], [-5.734, -3.148, 11.659], [-1.284, -0.017, 11.695], [-5.738, 0.017, 11.686], [-3.509, -4.733, 12.466], [-3.462, 1.569, 12.475], [-3.494, -1.603, 12.438], [-4.468, -3.153, 13.256], [0.107, -0.014, 13.35], [-4.384, -0.046, 13.232], [-5.639, -1.516, 13.831], [-5.603, -4.744, 13.705], [-5.423, 1.526, 14.076], [-7.052, -0.138, 15.606], [-9.146, 1.505, 15.534], [-9.989, -1.163, 15.565], [-10.824, -3.771, 15.608], [-7.666, -2.747, 15.667], [-12.948, -2.137, 15.615], [-5.419, 0.494, 17.808], [-7.648, 2.087, 17.839], [-8.381, -0.553, 17.804], [-9.162, -3.177, 17.81], [-10.602, 1.017, 17.838], [-11.392, -1.61, 17.86], [-6.916, -0.028, 20.065], [-9.153, 1.551, 20.065], [-9.898, -1.081, 20.065], [-10.644, -3.714, 20.065], [-7.662, -2.661, 20.065], [-12.88, -2.134, 20.065], [-5.425, 0.498, 22.301], [-7.662, 2.078, 22.301], [-8.407, -0.555, 22.301], [-9.153, -3.187, 22.301], [-10.644, 1.025, 22.301], [-11.389, -1.608, 22.301]]}, "structure_relaxed_by_DFT": {"cell_angstrom": [[-4.473, 3.159, 0.0], [-4.473, -6.318, 0.0], [0.0, 0.0, 27.801]], "elements": ["O", "O", "O", "Ir", "Ir", "Ir", "O", "O", "O", "O", "O", "O", "Ir", "Ir", "Ir", "O", "O", "O", "O", "O", "O", "Ir", "Ir", "Ir", "O", "O", "O", "O", "O", "O", "Ir", "Ir", "Ir", "O", "O", "O", "W", "W", "W", "W", "W", "W", "W", "W", "W", "W", "W", "W", "W", "W", "W", "W", "W", "W", "W", "W", "W", "W", "W", "W"], "positions_angstrom": [[-7.423, -3.162, 5.5], [-2.95, -0.003, 5.5], [-2.95, -3.162, 5.5], [-6.742, -1.583, 6.424], [-2.269, 1.576, 6.424], [-2.269, -1.583, 6.424], [-5.797, -3.162, 7.242], [-1.324, -0.002, 7.242], [-5.797, -0.002, 7.242], [-3.548, -4.739, 7.863], [-3.548, 1.579, 7.863], [-3.548, -1.58, 7.863], [-4.473, -3.16, 8.658], [-4.473, 3.159, 8.658], [-4.473, -0.0, 8.658], [-5.329, -1.58, 9.526], [-5.329, -4.739, 9.526], [-5.329, 1.58, 9.526], [-7.59, -3.154, 10.097], [-3.124, 0.002, 10.098], [-3.117, -3.159, 10.094], [-6.689, -1.574, 10.919], [-2.212, 1.579, 10.919], [-2.212, -1.571, 10.913], [-5.715, -3.152, 11.632], [-1.292, -0.01, 11.682], [-5.741, 0.016, 11.676], [-3.479, -4.743, 12.44], [-3.456, 1.58, 12.444], [-3.458, -1.593, 12.428], [-4.444, -3.163, 13.236], [0.128, -0.009, 13.326], [-4.387, -0.053, 13.187], [-5.652, -1.512, 13.846], [-5.592, -4.75, 13.657], [-5.426, 1.522, 14.053], [-7.005, -0.166, 15.492], [-9.119, 1.468, 15.522], [-9.956, -1.196, 15.532], [-10.776, -3.782, 15.582], [-7.61, -2.78, 15.561], [-12.886, -2.181, 15.576], [-5.415, 0.448, 17.739], [-7.638, 2.044, 17.78], [-8.373, -0.595, 17.738], [-9.151, -3.212, 17.738], [-10.6, 0.975, 17.769], [-11.389, -1.641, 17.808], [-6.913, -0.067, 20.004], [-9.149, 1.513, 20.004], [-9.895, -1.12, 20.004], [-10.64, -3.753, 20.004], [-7.658, -2.7, 20.004], [-12.877, -2.173, 20.004], [-5.422, 0.46, 22.239], [-7.658, 2.039, 22.239], [-8.404, -0.593, 22.239], [-9.149, -3.226, 22.239], [-10.64, 0.986, 22.239], [-11.386, -1.646, 22.239]]}, "notes_on_the_results": {"warnings": ["By PET-MAD's energies of known phases, these two would react, by 0.95 eV an atom. This is their contact before any new phase has grown."]}, "run_times": ["search of a film's placings with PET-MAD (60 atoms): 47 s on 16 vCPUs (AMD EPYC).", "r²SCAN+rVV10 relaxation of a slab, 5 runs (24 to 60 atoms): 27 to 190 s each on 16 vCPUs (AMD EPYC)."]}